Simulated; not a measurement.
{"formula": "Y2RuAu", "space_group": "P4/mmm", "property": "vacancy", "of": {"defect": "Y vacancy", "charge": 0}, "method": {"name": "r²SCAN supercell, relaxed in a fixed cell", "program": "dft", "known_error": "In 25 pure metals the vacancy's energy was 0.3 eV from the measured one on average and up to 1.1 eV off; no alloy or metallic compound was checked, and of magnetic compounds only two oxides, whose O vacancies were 0.3 and 0.9 eV too high."}, "notes": ["It is in a supercell of 48 atoms that repeats every 10.5 Å.", "In the compound the chemical potential of Y is at most its element's, and wherever it is lower, the vacancy costs less by as much.", "The values leave out spin–orbit coupling."], "structure": {"cell": {"a": 3.452, "c": 7.148}, "sites": [["Y", "2g", 0, 0, 0.2324], ["Ru", "1c", 0.5, 0.5, 0], ["Au", "1d", 0.5, 0.5, 0.5]], "relaxed_in": "r²SCAN", "starting_structure": "a calculated one from the Alexandria database"}, "values": {"formation_energy_with_its_atom_put_in_its_element_eV": 2.99, "the_same_with_no_atom_moved_eV": 3.67, "element_as": "hcp Y (space group P6_3/mmc, ferromagnetic in r²SCAN, unlike the real metal; the moments lower that metal by about 40 meV per Y atom)", "change_of_net_moment_muB": 0.0}, "ground_state": {"method": "r²SCAN", "program": "dft", "energy_above_hull_meV_per_atom": 0, "magnetic_order": "none"}, "notes_on_the_results": {"notes": ["Relaxing moves the nearest atoms: 4 Ru by 0.16 Å outwards on average; 4 Au by 0.14 Å outwards on average; 5 Y by 0.28 Å inwards on average.", "A learned potential (PET-OMat) gave DFT its first guess, and found no other low minimum by pushing the atoms around this vacancy."]}, "run_times": {"this_property": ["The learned potential PET-OMat, relaxations of a supercell with a vacancy (47 atoms, 1 defect position): 24 s on 16 vCPUs (AMD EPYC).", "r²SCAN relaxation in a fixed cell, 2 runs (3×3×3 k-mesh, 4 steps): 2.0 min (48 atoms) and 4.1 min (47 atoms) on 16 vCPUs.", "r²SCAN single point, 5 runs: from 35 s (4 atoms, 2,160 k-points) to 10 min (47 atoms, 180 k-points) on 16 vCPUs, summing to 16 min.", "r²SCAN single point (4 atoms, 324 k-points): 15 s on 4 vCPUs (Intel Xeon).", "Together these used 6.1 vCPU-hours.", "Its runs, timed or not, include those on the perfect crystal, but not any shared ones behind its element's energy."]}}